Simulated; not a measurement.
{"formula": "AlN", "space_group": "P6_3mc", "property": "a dopant's or impurity's charge states, levels and formation energy", "of": {"defect": "O on N's site"}, "series": ["Guests on N's site in AlN (P6_3mc)", "O on N's site in different crystals"], "results": {"r²SCAN": {"method": {"name": "r²SCAN supercell at one k-point, searched from several starting structures in PBEsol, corrected for its size, and set against HSE06's band edges, with the energies of the states that are stable or nearly so from a larger supercell of 156 atoms", "program": "VASP 6.6.1 for the supercells and the alignment of the band edges, and our DFT code for the host's permittivities, gap in HSE06 and competing phases, with our own scripts for the search, the relaxations and the size correction", "known_error": "As it's run here, 16 levels of single donors were 0.12 eV from measured ones on average, or 39% of their mean depth. It gave no value for 4 more, which may be the harder ones. The tests of the method as it's run here weren't blind: the calculation, and our rules for which values count, were refined after results on those cases had been seen, though nothing was fitted to them. With earlier builds and no larger supercell, a blind test missed our pass mark on 20 donors, whose depths were 0.15 eV from measured ones on average (75% of the mean depth). Formation energies were checked only for 8 interstitial 3d metals in Si, and were 0.43 eV (16%) from measured ones on average, and mostly too low.", "formation_energies": "They are VASP's, all lowered by 0.04 eV, which is our DFT code's difference from it on single points at a charge of +1, each with its own elements. That is because VASP's PAW files here are lighter."}, "values": {"host_band_gap_in_HSE06_eV": 5.6, "stable_charges": [1, -1], "further_charges_may_be_stable": true, "transition_levels": [{"charges": "+1/-1", "above_valence_band_eV": 5.26, "below_conduction_band_eV": 0.34}], "formation_energy_with_fermi_level_at_valence_band_top_eV": {"+1": -2.73, "-1": 7.79, "-2": 13.82}, "formation_energy_with_fermi_level_in_mid_gap_eV": 0.07, "growth_for_these_energies": {"favours_the_defect": "most", "chemical_potentials_from_elements_at_0_K_eV": {"O": -5.51, "N": -3.26}, "in_equilibrium_with": ["elemental Al", "solid Al₂O₃ from the Materials Project"]}}, "bader_charges": {"method": "Bader's partition of r²SCAN's density in our DFT code, on VASP's structures and spins, in units of e. They are usually much smaller than formal charges.", "by_the_cell's_charge": {"+1": {"guest": -1.79, "atom_that_it_replaces": -2.5, "nearest_neighbours": [{"element": "Al", "count": 4, "mean_charge": 2.51, "in_the_perfect_crystal": 2.5}]}, "−1": {"guest": -1.82, "atom_that_it_replaces": -2.5, "nearest_neighbours": [{"element": "Al", "count": 3, "mean_charge": 2.48, "in_the_perfect_crystal": 2.5}]}}}, "second_code": {"method": "Our DFT code repeated the stable states in r²SCAN as single points on VASP's structures and spins, with its own PAW files and its own energies of the elements. It then searched each for a lower electronic state, with the spin free and the atoms held. The structures, the band edges, any change in a larger supercell and any hydrogen-like estimate are taken from the first calculation, so those aren't checked.", "formation_energy_from_the_elements_in_mid_gap": {"VASP_eV": -2.15, "dft_eV": -2.19, "difference_as_percent": -1.8}, "search_by_charge": {"+1": "It found no state more than 0.05 eV lower.", "−1": "It found no state more than 0.05 eV lower."}}}, "HSE06": {"method": {"name": "HSE06 supercell at one k-point, with the atoms relaxed from where r²SCAN left them after a search in PBEsol, and corrected for its size, with r²SCAN's changes of energy in a larger supercell of 156 atoms", "program": "Our DFT code, after the semilocal runs in VASP 6.6.1, with our own scripts for the search, the relaxations and the size correction", "known_error": "As it's run here, 19 levels of single donors were 0.10 eV from measured ones on average, or 32% of their mean depth. It gave no value for 1 more, which may be the harder ones. The tests of the method as it's run here weren't blind: the calculation, and our rules for which values count, were refined after results on those cases had been seen, though nothing was fitted to them. With an earlier build of VASP, no larger supercell and the atoms held, a blind test missed our pass mark on 20 donors, whose depths were 0.13 eV from measured ones on average (59% of the mean depth)."}, "values": {"host_band_gap_eV": 5.6, "stable_charges": null, "transition_levels": [{"charges": "+1/-1", "above_valence_band_eV": null, "below_conduction_band_eV": null}]}}, "DD-RSH-CAM": {"method": {"name": "DD-RSH-CAM supercell at one k-point, with the atoms relaxed from where r²SCAN left them after a search in PBEsol, and corrected for its size, with r²SCAN's changes of energy in a larger supercell of 156 atoms", "program": "Our DFT code, after the semilocal runs in VASP 6.6.1, with our own scripts for the search, the relaxations and the size correction", "known_error": "As it's run here, 20 levels of single donors were 0.15 eV from measured ones on average, or 50% of their mean depth, and mostly too deep. The tests of the method as it's run here weren't blind: the calculation, and our rules for which values count, were refined after results on those cases had been seen, though nothing was fitted to them. With an earlier build of VASP, no larger supercell and the atoms held, a blind test missed our pass mark on 17 donors, whose depths were 0.19 eV from measured ones on average (79% of the mean depth)."}, "values": {"host_band_gap_eV": 6.4, "stable_charges": null, "transition_levels": [{"charges": "+1/-1", "above_valence_band_eV": null, "below_conduction_band_eV": null}]}}}, "agreement": "This defect has settled charges or levels only in r²SCAN, so no other functional confirms them.", "formation_energy_from_the_elements_in_mid_gap": {"about": "The guest comes from its element at 0 K, and any atom that it replaces returns to its own, so no compound limits their chemical potentials. The Fermi level is in the middle of HSE06's gap, and each method has its own lowest charge there. The elements have r²SCAN's structures and magnetic orders in each method, but for weak moments and moves worth under 0.05 eV, and any change that r²SCAN found in a larger supercell is added in each. Unless it's noted otherwise, the r²SCAN and rev-vdW-DF2 values are VASP's, shifted by our DFT code's difference from it on single points in r²SCAN. The HSE06 value comes from the same code and supercells as its levels, with no dispersion forces. The rev-vdW-DF2 value comes from single points in VASP on r²SCAN's structures and spins, at each charge within 0.5 eV of the lowest in r²SCAN. HSE06's and rev-vdW-DF2's formation energies haven't been checked against measurements.", "r²SCAN": {"program": "VASP, shifted towards our DFT code", "charge": 1, "energy_eV": -2.19}, "HSE06": {"program": "our DFT code", "charge": 1, "energy_eV": -2.11, "by_charge_with_fermi_level_at_valence_band_top_eV": {"+1": -4.91}}, "rev-vdW-DF2": {"program": "VASP, shifted towards our DFT code", "charge": 1, "energy_eV": -2.16}, "agreement": {"on_the_sign": "they agree", "spread_eV": 0.08, "spread_as_percent_of_the_mean_size": 4}}, "explaining_quantities": {"about": "These are for the first supercell, and the charges that came out stable, except those whose energy is only an estimate. Each functional relaxes from the last one's structure, and stops once it's predicted to gain under 8 meV more (16 in r²SCAN, after its first step), so distances may be a few hundredths of an Å off its own minimum, or still the last one's. One k-point can split bonds that should be equal, by as much as 6% for a soft centre in a narrow gap, and so a splitting of that size doesn't show a real distortion. A guest's move off its site may be false too. Orbitals are Kohn–Sham ones at the supercell's one k-point, which misses the band edges, and count from that functional's own valence-band top with no correction for the cell's charge, so they aren't transition levels. The nearest atoms needn't all be bonded.", "host_band_edges_on_r²SCAN's_structure_with_the_mean_potentials_aligned": {"r²SCAN": {"valence_band_top_eV": 0.0, "conduction_band_bottom_eV": 4.91}, "HSE06": {"valence_band_top_eV": -0.65, "conduction_band_bottom_eV": 4.95}}, "host_static_permittivity_in_r²SCAN_principal_values": [7.8, 7.8, 9.2], "r²SCAN": {"moments_and_shares": "within VASP's atomic spheres", "nearest_atoms_of_the_replaced_atom_Å": {"Al": [1.89, 1.89, 1.89, 1.9]}, "by_charge": {"+1": {"no_atom_moved_in_this_functional": true, "nearest_atoms_Å": {"Al": [1.95, 1.95, 1.95, 1.96]}, "guest_off_its_site_Å": 0.01, "largest_move_of_a_host_atom_Å": 0.07, "the_cell's_moment_μB": 0, "highest_filled_orbital": {"eV": -0.19, "percent_on_the_guest": 0}, "lowest_empty_orbital": {"eV": 5.38, "percent_on_the_guest": 8}}, "-1": {"nearest_atoms_Å": {"Al": [1.75, 1.83, 1.84], "N": [2.59]}, "guest_off_its_site_Å": 0.91, "largest_move_of_a_host_atom_Å": 0.27, "the_cell's_moment_μB": 0, "highest_filled_orbital": {"eV": 3.05, "percent_on_the_guest": 23}, "lowest_empty_orbital": {"eV": 5.35, "percent_on_the_guest": 5}}}}, "HSE06": {"moments_and_shares": "Hirshfeld's and Voronoi's, in our DFT code", "nearest_atoms_of_the_replaced_atom_Å": {"Al": [1.89, 1.89, 1.89, 1.9]}, "by_charge": {"+1": {"is_settled": false, "no_atom_moved_in_this_functional": true, "nearest_atoms_Å": {"Al": [1.95, 1.95, 1.95, 1.96]}, "guest_off_its_site_Å": 0.01, "largest_move_of_a_host_atom_Å": 0.07, "the_cell's_moment_μB": 0, "highest_filled_orbital": {"eV": -0.2, "percent_on_the_guest": 0}, "lowest_empty_orbital": {"eV": 6.11, "percent_on_the_guest": 9}}, "-1": {"is_settled": false, "nearest_atoms_Å": {"Al": [1.75, 1.83, 1.84], "N": [2.59]}, "guest_off_its_site_Å": 0.91, "largest_move_of_a_host_atom_Å": 0.26, "the_cell's_moment_μB": 0, "highest_filled_orbital": {"eV": 3.27, "percent_on_the_guest": 13}, "lowest_empty_orbital": {"eV": 6.08, "percent_on_the_guest": 3}}}}, "DD-RSH-CAM": {"moments_and_shares": "Hirshfeld's and Voronoi's, in our DFT code", "nearest_atoms_of_the_replaced_atom_Å": {"Al": [1.89, 1.89, 1.89, 1.9]}, "by_charge": {"+1": {"is_settled": false, "no_atom_moved_in_this_functional": true, "nearest_atoms_Å": {"Al": [1.95, 1.95, 1.95, 1.96]}, "guest_off_its_site_Å": 0.01, "largest_move_of_a_host_atom_Å": 0.07, "the_cell's_moment_μB": 0, "highest_filled_orbital": {"eV": -0.21, "percent_on_the_guest": 0}, "lowest_empty_orbital": {"eV": 7.02, "percent_on_the_guest": 8}}, "-1": {"is_settled": false, "nearest_atoms_Å": {"Al": [1.74, 1.82, 1.83], "N": [2.6]}, "guest_off_its_site_Å": 0.9, "largest_move_of_a_host_atom_Å": 0.25, "the_cell's_moment_μB": 0, "highest_filled_orbital": {"eV": 3.58, "percent_on_the_guest": 12}, "lowest_empty_orbital": {"eV": 7.09, "percent_on_the_guest": 3}}}}}, "structure": {"host": {"relaxed_in": "r²SCAN", "relaxed_by": "our DFT code", "cell": {"a": 3.107, "c": 4.979}, "sites": [["Al", "2b", "1/3", "2/3", 0], ["N", "2b", "1/3", "2/3", 0.3816]], "starting_structure": "a measured one from the Crystallography Open Database"}, "defect_in_r²SCAN": {"supercell_vectors_Å": [[7.768, 2.691, -4.979], [-1.554, 8.072, -4.979], [7.768, 2.691, 4.979]], "the_16_nearest_atoms_from_the_guest_by_charge_Å": {"+1": [["Al", -1.6, -0.92, 0.62], ["Al", 1.61, -0.92, 0.62], ["Al", 0.0, 1.85, 0.62], ["Al", 0.01, 0.0, -1.96], ["N", -1.55, -0.9, -2.45], ["N", 0.01, 1.79, -2.45], ["N", 1.56, -0.9, -2.45], ["N", -1.53, -0.89, 2.49], ["N", 0.0, 1.78, 2.49], ["N", 1.54, -0.89, 2.49], ["N", 1.54, -2.68, 0.01], ["N", -3.09, 0.01, 0.01], ["N", 3.09, 0.01, 0.01], ["N", -1.55, 2.68, 0.01], ["N", -1.54, -2.68, 0.01], ["N", 1.56, 2.68, 0.01]], "-1": [["Al", -0.57, -0.31, -1.63], ["Al", 0.83, -1.2, 1.1], ["Al", -0.66, 1.31, 1.11], ["N", 0.9, 2.37, 0.55], ["N", 2.51, -0.38, 0.56], ["N", 0.95, -1.31, -2.09], ["N", -0.68, 1.5, -2.08], ["Al", 2.43, -0.37, -1.35], ["Al", 0.86, 2.32, -1.35], ["Al", -2.2, -1.23, 1.3], ["Al", 2.44, 1.43, 1.12], ["N", 0.89, -3.02, 0.5], ["N", -2.17, -1.24, -1.98], ["N", -2.19, 2.3, 0.5], ["N", 0.93, -1.26, 3.02], ["N", 2.41, 1.43, -1.95]]}}}, "notes": {"on all the methods": ["Charges from +1 to −3 were calculated, in a supercell of 64 atoms whose images lie 9.6 Å apart. There, at one mean-value k-point, away from Γ, VASP relaxed 64 defect structures with PBEsol, and then, with r²SCAN, the best at each charge that the defect held. A relaxation stops, often at its first step in the second functional, once it is predicted to gain under 4 meV more in the first or 8 meV in the second (16 after its first step), and that gain is counted. One that runs out of steps may have up to 50 meV left. The size correction (after Kumagai and Oba) uses a static permittivity of 7.8 to 9.2 by axis. Of the structures in PBEsol, 32 began from random distortions, at charges of +1, 0, −1 and −2. Where PBEsol left other forms near the best there, the lowest few were relaxed in r²SCAN too. Last, seven in PBEsol began from the best structure of a nearby charge. That stage found no clearly lower state that is counted.", "Only the nearest neighbours are listed, so longer bonds may be left out.", "Every value leaves out spin–orbit coupling, which in r²SCAN hardly changes the host's gap.", "The host was relaxed with its symmetry kept. On a coarser k-mesh that both codes took, VASP's gap with the supercell's PAW files differs from our DFT code's in HSE06 by −0.013 eV (−0.2%), and in DD-RSH-CAM by −0.056 eV (−0.9%). The conduction-band bottom is set by our DFT code's gap, so depths below it from VASP's cells would change by as much against VASP's own.", "DD-RSH-CAM's share of exact exchange comes from the electronic permittivity in r²SCAN, and wasn't made self-consistent. Fitted to the screening in the random-phase approximation on r²SCAN's bands, its inverse range is 1.43 Å⁻¹.", "The search can still miss a lower structure. In 91 settled defects of a random sample, twelve further random starting structures at each charge that they held lowered the least energy at some Fermi level by over 0.1 eV in 11, in r²SCAN's first supercell. The median of those falls was 0.4 eV (17% of the gap), and the largest 1.9 eV. Counting unstable charges too, 27 of 424 states fell by over 0.1 eV. This record's values include no such further random structures.", "To scale any error here, 0.1 eV is 1.8% of this crystal's gap in HSE06. The tests and other runs of ours that the methods' notes cite mostly used earlier builds of the programs."], "on r²SCAN": ["Aligned by the mean electrostatic potential, HSE06's valence-band top lies 0.65 eV below r²SCAN's, and its conduction-band bottom 0.04 eV above r²SCAN's, whose gap is 4.91 eV with the supercell's settings. Unless it is said below, a deep level stays put while those edges move, so its depth changes by that edge's shift.", "With r²SCAN, VASP also relaxed the states that are stable or nearly so in a larger supercell, of 156 atoms whose images lie 12.3 Å apart, and corrected them likewise. That changed their energies by +0.01 eV at +1 and +0.05 eV at −1. The results include those changes, while the structures are the first cell's. Any other charge takes the change of the nearest one that was repeated. Counting from the valence-band top, the first cell alone gave (+1/−1) unsettled at 5.24 eV.", "The level (+1/−1) is where those two charges cross, but the charge 0 may be stable between them, since the search for a trapped electron found, as its lowest, one that has at most a quarter of its orbital on any one atom, and whose depth this method can't give. Such a carrier can still be a small polaron that one atom shares with its neighbours. By r²SCAN or r²SCAN+rVV10, with the self-interaction taken out, most that we examined had over two thirds of their orbital on seven atoms. The charge of −1 may not be stable at all, since the state at a charge of 0 may lie lower.", "At a charge of +1, it has 4 Al at 1.95 Å, where N had 4 Al at 1.89 Å. At a charge of −1, it has 3 Al at 1.75 to 1.84 Å, where N had 4 Al at 1.89 Å (of which 1 Al is now 2.84 Å away), and lies 0.9 Å off the site.", "These further numbers aren't settled. A state at a charge of 0 isn't counted, since a carrier might trap itself more deeply. If it is counted, then by r²SCAN's own states, at +1, 0, −1, −2 and −3, the metastable (+1/0) lies 0.22 eV below the conduction-band bottom. At a charge of 0 the search for a trapped electron found one that is bound by 0.64 eV, but only 18% of it lies on its leading atom. The distortion that traps the electron costs 1.84 eV, so that its light would peak at 3.12 eV.", "With the Fermi level at the valence-band top, the formation energy is 20.44 eV at a charge of −3. By these runs that charge is never stable, and in a larger cell the defect may not keep it.", "N₂ and O₂ are taken as no richer than at 1000 K and 1 bar, and all else is at 0 K. With the Fermi level less than 2.73 eV above the valence-band top its energy is below zero, so it would form until it had pushed the Fermi level back.", "HSE06 often makes so wide a gap too narrow, by a few tenths of an eV or, in the widest, by over 2 eV, so levels may lie further from one edge or both than is given, and one just inside the true gap may be missed. The edges' error also passes into the formation energies of charged states, and of those with a shallow or localised carrier.", "The chemical potentials rest on energies at 0 K in r²SCAN, by our DFT code, of the elements, the host and any competing phases, each relaxed within its symmetry and searched for lower magnetic states in small cells. Those phases were picked from lists of known and predicted crystals by earlier calculations and learned potentials' estimates, so one may have been missed. Unmeasured cells that seem to be only the host with a little of the guest weren't counted."], "on HSE06": ["Our DFT code then relaxed the perfect cell and five of the defect's structures in HSE06, on the same lattice. The perfect cell's atoms hardly moved. The valence-band top and the gap of 5.60 eV are HSE06's by our DFT code for the crystal's own cell, whose atoms were relaxed likewise, but on a k-mesh and with its symmetry kept. That hardly changed the gap.", "At each structure's end our DFT code searched for a lower electronic state, with the net spin free. The atoms were held in that search, so it can miss a state that is lower only once they have moved. For the states that count it found none more than 0.03 eV lower.", "With r²SCAN, VASP also relaxed the states that are stable or nearly so in a larger supercell, of 156 atoms whose images lie 12.3 Å apart, and corrected them likewise. That changed their energies by +0.01 eV at +1 and +0.05 eV at −1. HSE06 wasn't run in that cell, and its energies at those charges are given the same changes. Any other charge takes the change of the nearest one that was repeated.", "As the Fermi level rises through the gap, the defect's charge seems to go from +1 to −1. (+1/−1) isn't settled: at a charge of 0, the search for a trapped electron found, as its lowest, one that has at most a quarter of its orbital on any one atom, and whose depth this method can't give. Such a carrier can still be a small polaron that one atom shares with its neighbours. By r²SCAN or r²SCAN+rVV10, with the self-interaction taken out, most that we examined had over two thirds of their orbital on seven atoms. Whatever that state's energy, the charges +1 and −1 cross 5.14 eV above the valence-band top and 0.46 eV below the conduction-band bottom, so the donor level is at least that deep. The charge of −1 may not be stable at all, since the state at a charge of 0 may lie lower.", "Counting from the valence-band top, the study from r²SCAN's energies, in the same gap, has (+1/−1) unsettled at 5.26 eV.", "At a charge of +1, it has 4 Al at 1.95 Å, where N had 4 Al at 1.89 Å. At a charge of −1, it has 3 Al at 1.75 to 1.84 Å, where N had 4 Al at 1.89 Å (of which 1 Al is now 2.81 Å away), and lies 0.9 Å off the site.", "The defect's own relaxation in HSE06 gained 0.00 eV at +1, 0.00 eV at −1, 0.01 eV at −2 and 0.00 eV at −3.", "These further numbers aren't settled. A state at a charge of 0 isn't counted, since a carrier is held only weakly or loosely, and a distortion that wasn't calculated might trap it. If it is counted, then by HSE06's own states, at +1, 0, −1, −2 and −3, the metastable (+1/0) lies 0.25 eV below the conduction-band bottom, and the uncounted state at a charge of 0 misses being stable by 0.21 eV.", "HSE06 often makes so wide a gap too narrow, by a few tenths of an eV or, in the widest, by over 2 eV, so levels may lie further from one edge or both than is given, and one just inside the true gap may be missed."], "on DD-RSH-CAM": ["Our DFT code then relaxed the perfect cell and six of the defect's structures in DD-RSH-CAM, on the same lattice. The perfect cell's atoms hardly moved. The valence-band top and the gap of 6.40 eV are DD-RSH-CAM's by our DFT code for the crystal's own cell, whose atoms were relaxed likewise, but on a k-mesh and with its symmetry kept. That hardly changed the gap. DD-RSH-CAM's share of exact exchange falls from 100% at short range to 24% at long range, which is the inverse of the crystal's electronic permittivity, and is half way between at 0.3 Å.", "At each structure's end our DFT code searched for a lower electronic state, with the net spin free. The atoms were held in that search, so it can miss a state that is lower only once they have moved. For the states that count it found none more than 0.03 eV lower.", "With r²SCAN, VASP also relaxed the states that are stable or nearly so in a larger supercell, of 156 atoms whose images lie 12.3 Å apart, and corrected them likewise. That changed their energies by +0.01 eV at +1 and +0.05 eV at −1. DD-RSH-CAM wasn't run in that cell, and its energies at those charges are given the same changes. Any other charge takes the change of the nearest one that was repeated.", "As the Fermi level rises through the gap, the defect's charge seems to go from +1 to −1. (+1/−1) isn't settled: at a charge of 0, the search for a trapped electron found, as its lowest, one that has at most a quarter of its orbital on any one atom, and whose depth this method can't give. Such a carrier can still be a small polaron that one atom shares with its neighbours. By r²SCAN or r²SCAN+rVV10, with the self-interaction taken out, most that we examined had over two thirds of their orbital on seven atoms. Whatever that state's energy, the charges +1 and −1 cross 5.75 eV above the valence-band top and 0.65 eV below the conduction-band bottom, so the donor level is at least that deep. The charge of −1 may not be stable at all, since the state at a charge of 0 may lie lower.", "Counting from the valence-band top, the study from r²SCAN's energies, in HSE06's gap of 5.6 eV, has (+1/−1) unsettled at 5.26 eV.", "At a charge of +1, it has 4 Al at 1.95 Å, where N had 4 Al at 1.89 Å. At a charge of −1, it has 3 Al at 1.74 to 1.83 Å, where N had 4 Al at 1.89 Å (of which 1 Al is now 2.83 Å away), and lies 0.9 Å off the site.", "The defect's own relaxation in DD-RSH-CAM gained 0.00 eV at +1, 0.01 eV at −1, 0.02 eV at −2 and 0.02 eV at −3.", "These further numbers aren't settled. A state at a charge of 0 isn't counted, since a carrier is held only weakly or loosely, and a distortion that wasn't calculated might trap it. If it is counted, then by DD-RSH-CAM's own states, at +1, 0, −1, −2 and −3, the metastable (+1/0) lies 0.43 eV below the conduction-band bottom, and the uncounted state at a charge of 0 misses being stable by 0.22 eV."]}, "run_times": ["HSE06 single point, with a search for lower states, in our DFT code (64 atoms): 84 s on 8 vCPUs (AMD EPYC).", "HSE06 relaxation, with a search for lower states, in our DFT code (64 atoms): 38 s on 8 vCPUs (AMD EPYC).", "HSE06 band edges of the host in our DFT code, 2 runs (4 atoms): 5 to 6 s each on 16 vCPUs (AMD EPYC).", "HSE06 relaxation of the host's own cell in our DFT code (4 atoms): 16 s on 8 vCPUs (Intel Xeon).", "HSE06 relaxation, with a search for lower states, in our DFT code, 2 runs (64 atoms): 15 to 16 s each on one H100.", "HSE06 relaxation, with a search for lower states, in our DFT code, 3 runs (64 atoms): 17 to 31 s each on one H200.", "DD-RSH-CAM single point, with a search for lower states, in our DFT code (64 atoms): 139 s on 8 vCPUs (AMD EPYC).", "DD-RSH-CAM relaxation, with a search for lower states, in our DFT code (64 atoms): 61 s on 8 vCPUs (AMD EPYC).", "DD-RSH-CAM band edges of the host in our DFT code (4 atoms): 8 s on 16 vCPUs (AMD EPYC).", "DD-RSH-CAM relaxation of the host's own cell in our DFT code (4 atoms): 20 s on 8 vCPUs (Intel Xeon).", "DD-RSH-CAM relaxation, with a search for lower states, in our DFT code, 4 runs (64 atoms): 27 to 44 s each on one H200.", "DD-RSH-CAM relaxation, with a search for lower states, in our DFT code, 2 runs (64 atoms): 27 to 30 s each on one H100.", "HSE06 single point of a reference in our DFT code, 2 runs (2 atoms): 6 to 10 s each on 8 vCPUs (AMD EPYC).", "r²SCAN single point, with a search for lower states, in our DFT code, 3 runs (64 atoms): 29 to 44 s each on 8 vCPUs (AMD EPYC).", "r²SCAN single point of a reference in our DFT code, 2 runs (2 atoms): 3 to 9 s each on 8 vCPUs (AMD EPYC)."]}